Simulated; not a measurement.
{"formula": "CaRuO3", "space_group": "R-3c", "property": "magnetic ordering temperature, exchange couplings and magnons", "method": {"name": "r²SCAN linear response, with a classical Monte Carlo", "program": "The DFT code and UppASD 6.0.2"}, "notes": ["These values belong to the calculated collinear order, which may well not be the real one, and another order would have others.", "The spins are turned slightly, with all the electrons free to relax, and the energy is mapped on E = −Σ J e·e over pairs of unit vectors, so a positive J favours parallel spins.", "The Curie–Weiss temperature is much rougher than an ordering temperature, and can have the wrong sign where couplings compete.", "A coupling's neighbours are the number of such pairs that an atom of its first site has, on average.", "The remaining notes are on the crystal's structure and ground state.", "Without a U, r²SCAN can turn an insulating oxide or halide with moments into a metal.", "r²SCAN can give a metal moments that are too large, or that the real one lacks, and can choose the wrong order."], "caution": "Some of these results are doubtful; see the notes after them.", "values": {"curie_temperature_K": 479, "mean_field_temperature_K": 687, "curie_weiss_temperature_K": 687, "model_keeps_the_order": true, "magnon_bandwidth_meV": 377, "spin_wave_stiffness_meV_Å2": 376, "exchange_stiffness_pJ_per_m": 5.3, "mean_spins_with_what_they_induce_μB": {"Ru": 2.0}, "chief_couplings": [{"pair": "Ru–Ru", "distance_Å": 3.85, "neighbours": 6, "J_meV": 30.8}, {"pair": "Ru–Ru", "distance_Å": 7.7, "neighbours": 6, "J_meV": -1.4}, {"pair": "Ru–Ru", "distance_Å": 8.7, "neighbours": 12, "J_meV": 0.48}]}, "measured": ["Measured on CaRuO3 (perovskite, Pnma): Curie-Weiss temperature -138 K.", "Measured on CaRuO3 (perovskite, Pnma): Curie-Weiss temperature -125 K (magnetic susceptibility)."], "structure": {"cell": {"a": 5.515, "c": 13.002}, "sites": [["Ca", "6a", 0, 0, 0.25], ["Ru", "6b", 0, 0, 0], ["O", "18e", 0.4154, 0, 0.25]], "relaxed_in": "r²SCAN", "starting_structure": "a calculated one from the Open Quantum Materials Database"}, "ground_state": {"method": "r²SCAN", "program": "dft", "energy_above_hull_meV_per_atom": 30, "magnetic_order": "ferromagnetic"}, "notes_on_the_results": {"notes": ["An oxide or a halide without a gap is often a false metal, whose couplings can be far from the real crystal's.", "In this calculation it is a metal. The moment on O (0.18 μB) counts as induced, and not as a spin. Induced moments are by Hirshfeld's partitioning.", "All of one atom's couplings add up to: Ru +178 meV. The model fades them out between 12 and 24 Å, and each sum is of the faded ones, though the chief couplings are given whole.", "In the model this order is stable against every small turn, so no spiral, canting or other order lies lower.", "The magnons are from linear spin-wave theory without anisotropy. The higher magnons would be broadened by the electrons' spin flips.", "The response is on a k-mesh of 729 points, with a smearing of 0.1 eV.", "A metal's distant couplings converge slowly. In our test on 142 metals of up to 16 atoms, by the force theorem, a k-mesh 1.5 times as fine, with the couplings faded out by 36 Å, changed the mean-field temperature by a median 1%. It changed those stiffnesses and magnon speeds that we would give as values by a median 3%, and one in ten by over 14%, and it reversed the order's stability against small turns in 9 of the metals.", "The remaining notes are on the crystal's structure and ground state.", "The crystal lies 30 meV per atom above another structure of this formula, a measured one (COD 1533864) in space group Pnma.", "The Ru ions lie on a symmetry axis and, by a rough count from the net moment, may have their d level partly filled, and no run started from a Jahn–Teller distortion that alternates from ion to ion. So r²SCAN could have missed a gap that needs such a distortion, or an order of the orbitals or charges.", "The ground state leaves out spin–orbit coupling, which is strong on Ru, and can change or remove the moments, and with them the order and any gap."]}, "run_times": {"this_property": ["r²SCAN single point (10 atoms, 5×5×5 k-mesh, spin-polarised, light settings): 8 s on 4 vCPUs (AMD EPYC).", "r²SCAN single point with exchange couplings (10 atoms, 9×9×9 k-mesh, spin-polarised): 12 min on 4 vCPUs (Intel Xeon).", "UppASD, classical Heisenberg Monte Carlo temperature scan with the model's ground state and spin waves (2 spins and 1,008 couplings per cell, supercells of some thousands of spins): 4.3 min on 2 vCPUs (Intel Xeon).", "Together these used 56 vCPU-minutes."]}}